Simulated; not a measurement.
{"formula": "Ni4AuN", "space_group": "C2/c", "property": "orbital make-up of the electronic states", "method": {"name": "r²SCAN, with Löwdin's projections of the states", "program": "our DFT code", "known_error": "In our tests on 61 crystals, our DFT code and VASP agreed within 0.05 eV on a centre and 1 point on a share nine times in ten, but another choice of orbitals often changes a share by 10 to 60% of itself, and typically moves a centre by 0.1 eV, or by 0.3 for an early metal's d and 0.7 for a metal's p."}, "notes": ["Our DFT code projects the states on free atoms' orbitals, made orthogonal by Löwdin's method, and our own script averages over energy, so counts and shares are approximate.", "A shell's centre is the mean energy of the middle 80% of its filled states, over all its element's atoms, and its marks are the means around their 10% and 90% points. Its count includes its share of the bonds, so a formally empty shell has one too.", "What a shell has below the lowest energy that is counted, as in the 2s bands of N, O and F, is left out, so its count can be short.", "Energies are from the Fermi level, and states are counted down to −12 eV. A shell may have gaps between its marks, so its centre is a mean and needn't be a level. Weight in a distant band can pull a mark far out, and the centre too.", "Densities of states are of both spins, and are converged to about 5%, except beside narrow peaks and in dips. Those at the Fermi level are averaged over about 0.1 eV, so beside a steep edge they take in its tail.", "The rest of the states lies in shells that aren't named, such as most elements' outer s, or in no orbital, as between the atoms. Most metals' empty p shells aren't projected on, so their neighbours' counts and shares take in part of that weight.", "These states are calculated without spin–orbit coupling, which would split Au 5d."], "structure": {"cell": {"a": 11.583, "b": 4.663, "c": 5.138, "beta": 106.37}, "sites": [["Ni", "8f", 0.0995, 0.0875, 0.9367], ["Ni", "8f", 0.2052, 0.418, 0.6569], ["Au", "4e", 0, 0.3917, 0.25], ["N", "4c", 0.25, 0.25, 0]], "relaxed_in": "r²SCAN", "starting_structure": "a calculated one from the Alexandria database"}, "values": {"filled_shells": {"Ni 3d": {"electrons_per_atom": 8.8, "centre_eV": -1.82, "lower_mark_eV": -4.3, "upper_mark_eV": -0.6}, "Au 5d": {"electrons_per_atom": 9.7, "centre_eV": -4.78, "lower_mark_eV": -6.1, "upper_mark_eV": -1.8}, "N 2p": {"electrons_per_atom": 4.2, "centre_eV": -7.3, "lower_mark_eV": -8.4, "upper_mark_eV": -3.9}}, "states_at_the_fermi_level_per_eV_per_atom": 0.67, "mean_states_per_eV_per_atom_in_ranges_from_the_fermi_level": {"−1.5 to 0 eV": 1.83, "−0.3 to 0 eV": 0.71, "0 to 0.3 eV": 0.65, "0 to 1.5 eV": 0.47}, "shares_at_the_fermi_level_percent": {"Ni 3d": 74, "N 2p": 9, "Au 5d": 5, "the rest": 13}, "states_at_the_fermi_level_per_eV_per_atom_of_its_element": {"Ni 3d": 0.74, "Au 5d": 0.18, "N 2p": 0.35}}, "ground_state": {"method": "r²SCAN", "program": "our DFT code", "energy_above_hull_meV_per_atom": 87, "magnetic_order": "none"}, "notes_on_the_results": {"notes": ["Within 1.5 eV of the Fermi level the density of states, per eV and atom and averaged over about 0.1 eV, is highest (2.75) at −0.70 eV. It stays above half of that from −2.38 to −0.38 eV, which reaches beyond those 1.5 eV. Within 1.5 eV of the Fermi level it is lowest (0.27) at the upper end of that range."]}, "run_times": {"this_property": ["Our DFT code, r²SCAN single point with density of states (12 atoms, 448 k-points, 2,925-point k-mesh for the density of states): 2.2 min on 16 vCPUs (Intel Xeon)."]}}